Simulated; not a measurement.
{"formula": "Sb2AsS2", "space_group": "C2/m", "property": "point defect", "of": {"defect": "P on S's site", "site": ["S", "4i", 0.2037, 0, 0.7369]}, "method": {"name": "HSE06 supercell at one k-point, with the atoms held where r²SCAN+rVV10 left them after a search in PBEsol, and corrected for its size", "program": "VASP 6.6.1, with our DFT code for the band gap and the permittivities, and pydefect 0.10.1 for the correction", "known_error": "Only two deep acceptors' levels were checked, which were 0.06 and 0.13 eV deeper than measured."}, "notes": ["Only the nearest neighbours are listed, so longer bonds may be left out.", "A shallow level's depth isn't the hybrid's own, since the model takes its mass and permittivity from the study in r²SCAN."], "caution": "Some of these results are doubtful; see the notes after them.", "values": {"host_band_gap_eV": 0.64, "stable_charges": [0, -1], "transition_levels": [{"charges": "0/-1", "above_valence_band_eV": 0.0, "below_conduction_band_eV": 0.64, "kind": "shallow acceptor"}]}, "structure": {"cell": {"a": 10.886, "b": 3.95, "c": 12.747, "beta": 116.44}, "sites": [["Sb", "4i", 0.0499, 0, 0.3301], ["Sb", "4i", 0.1909, 0, 0.1011], ["As", "4i", 0.3949, 0, 0.5117], ["S", "4i", 0.2037, 0, 0.7369], ["S", "4i", 0.3996, 0, 0.0747]], "relaxed_in": "r²SCAN+rVV10", "starting_structure": "a measured one from the Crystallography Open Database"}, "ground_state": {"method": "r²SCAN+rVV10", "program": "our DFT code", "energy_above_hull_meV_per_atom": 0, "magnetic_order": "none"}, "notes_on_the_results": {"notes": ["Charges from +1 to −1 were calculated, in a supercell of 50 atoms whose images lie 10.9 Å apart. There, at one mean-value k-point, away from Γ, VASP relaxed eight defect structures with PBEsol, and then, with r²SCAN+rVV10, the best at each charge that the defect held. A relaxation stops, often at its first step in the second functional, once it is predicted to gain under 4 meV more in the first or 8 meV in the second, and that gain is counted. One that runs out of steps may have up to 50 meV left. The size correction (after Kumagai and Oba) uses a static permittivity of 15 to over 200 by axis. Of two sites it is on the one that is lowest at a charge of −1, by 0.16 eV in PBEsol. Its other charges were started only there, and on another site its levels may differ.", "VASP then ran HSE06 on two of the defect's structures and on the perfect cell, with the atoms held. Those are the states that were stable in r²SCAN or might become so, and the hybrid hasn't tested any other charge. The valence-band top is the perfect cell's highest level, moved by r²SCAN's step from its k-point to the true top, and the gap of 0.6 eV is HSE06's by our DFT code. These values leave out spin–orbit coupling, which narrows the ground state's gap by 0.03 eV.", "As the Fermi level rises through the gap, the defect's charge goes from 0 to −1. (0/−1) is shallow: no deeper state of its hole was found, and a hydrogen-like model with a calculated band mass of 0.34 free-electron masses binds it by under 0.01 eV. No positive state was found to be stable in the gap.", "Counting from the valence-band top, the study from r²SCAN+rVV10's energies, in the same gap, has (0/−1) shallow, under 0.01 eV from the valence-band top by a hydrogen-like model.", "At a charge of −1, it has 3 Sb at 2.53 to 2.61 Å, where S had 3 Sb at 2.50 to 2.71 Å.", "In HSE06 some of the charge is in a band at a charge of 0, so that state is left out.", "These further numbers aren't settled. A state at a charge of 0 isn't counted, since some of the charge is in a band. If it is counted, then by HSE06's own states, at 0 and −1, (0/−1) lies 0.21 eV inside the valence band. The energy of so spread a hole depends on the cell. At its one k-point, the perfect crystal's highest filled level lies 0.40 eV below the valence-band top, and the hole gains up to 0.11 eV by exchange with itself.", "The remaining notes are on the crystal's structure and ground state.", "In r²SCAN+rVV10, a gap as narrow as this crystal's is often half the real one, or less."]}, "run_times": {"this_property": ["Our DFT code, r²SCAN single point, 2 runs (10 atoms): 4 s (36 k-points) and 11 s (180 k-points) on 4 vCPUs (AMD EPYC).", "Our DFT code, r²SCAN single point with band energies (10 atoms, 120 k-points, bands at 169 k-points): 8 s on 16 vCPUs (AMD EPYC).", "Our DFT code, r²SCAN single point with band energies, 4 runs (10 atoms): from 10 s (120 k-points, bands at 10 k-points) to 22 s (108 k-points, bands at 4 k-points) on 4 vCPUs, summing to 54 s.", "Our DFT code, HSE06 single point with band energies (10 atoms, 100 k-points, bands at 3 k-points): 41 min on 16 vCPUs (AMD EPYC).", "Our DFT code, r²SCAN DFPT Γ-point phonons, permittivity and Born charges with their ground state (10 atoms, 180 k-points, 288-point k-mesh for the field's response in a reduced basis): 28 min on 16 vCPUs (AMD EPYC).", "Our DFT code, r²SCAN DFPT Γ-point phonons with their ground state (10 atoms, 735 k-points): 35 min on 16 vCPUs (AMD EPYC).", "pydefect, finite-size charge corrections, 8 runs: 2 to 3 s each on 4 vCPUs (Intel Xeon), summing to 17 s.", "Its runs, timed or not, include those on the perfect crystal, and the semilocal search for the defect's structures."]}}